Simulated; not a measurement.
{"formula": "LaY2Pt2AgIn3", "space_group": "Amm2", "property": "optical response and colour of a metal", "method": {"name": "r²SCAN", "program": "dft", "known_error": "In our tests on 21 metals, its reflectance near 633 nm missed the measured one by 4 percentage points in the median, but by 19 to 28 in copper, TiN and AuAl₂, and in an earlier test by 38 in VN."}, "notes": ["The spectrum is that of independent particles, without local fields or spin–orbit coupling. The free electrons' damping isn't calculated, but taken as 0.1 eV. The transitions between bands are smeared by 0.1 eV, and their lifetimes, which would smooth peaks and dips, are left out.", "A reflectance is a flat surface's at normal incidence, and the colour is that of its mirror reflection in daylight. They and ε are means over polarisations. The film is free-standing and has that mean ε, and the sunlight is AM1.5G. The sphere is far smaller than the wavelength, and a value for a range is a mean over photon energy.", "r²SCAN misplaces the f levels of La, so the transitions from or to them are unreliable.", "The lowest plasmon is taken as the first energy at which ε₁ rises through zero with an ε₂ under 2, or under 5 if that zero is sharp. The strongest peak of energy loss can lie far higher. Over 8 eV ε₁ often grazes zero, so the plasmon can be many eV wide, and another zero could have counted. Its energy hasn't been tested against measurement."], "values": {"unscreened_plasma_energy_of_free_electrons_eV": 3.57, "least_unscreened_plasma_energy_over_polarisations_eV": 2.45, "polarisation_of_plasmon_and_onset": "along a", "lowest_plasmon_eV": 12.06, "interband_onset_eV": null, "reflectance_percent": {"450 nm": 51, "550 nm": 50, "633 nm": 55, "650 nm": 57}, "permittivity_at_633_nm": {"ε1": -2.7, "ε2": 20}, "interband_ε2": {"0.5 eV": 36, "0.75 eV": 23, "1 eV": 25, "1.25 eV": 34, "1.5 eV": 31, "2 eV": 19, "3 eV": 13, "5 eV": 6.3}, "plasmonic_quality_−ε1/ε2_at_633_nm": 0.14, "colour_CIELAB": {"L*": 77, "a*": 4, "b*": 0, "C*": 4}, "sunlight_absorbed_by_an_opaque_piece_percent": 43, "daylight_through_a_10_nm_film_percent": 27, "width_of_hyperbolic_range_eV": 0.0, "absorption_of_a_small_sphere_in_water_um2_per_um3": {"400 to 700 nm": 16, "700 to 1350 nm": 4.6}, "mean_interband_ε2_from_800_to_2500_nm": 29}, "structure": {"cell": {"a": 3.906, "b": 13.532, "c": 7.802}, "sites": [["La", "2a", 0, 0, 0], ["Y", "4d", 0, 0.2069, 0.3774], ["Pt", "4e", 0.5, 0.1695, 0.0837], ["Ag", "2a", 0, 0, 0.5826], ["In", "2b", 0.5, 0, 0.3277], ["In", "4e", 0.5, 0.134, 0.7118]], "relaxed_in": "r²SCAN", "starting_structure": "a calculated one from the Open Quantum Materials Database"}, "ground_state": {"method": "r²SCAN", "program": "dft", "energy_above_hull_meV_per_atom": 17, "magnetic_order": "none"}, "notes_on_the_results": {"notes": ["The free electrons' plasma energy is 3.57 eV (5.0 along a, 2.7 along b and 2.5 along c). The plasmon is given for light polarised along a, where the crystal conducts best. That polarisation's ε₁ first rises through zero at 0.96 eV, but with an ε₂ of 20 that is too damped to count as a plasmon. The lowest zero that is sharp, or has little loss, is the plasmon at 12.06 eV.", "Up to 8 eV, the mean ε₂ of the transitions between bands has a local peak of 34 at 1.3 eV. For light polarised along a, the ε₂ of the transitions between bands is already over 1 at 0.3 eV, the lowest energy that is looked at, so no onset is given. A clear window, in which it stays under 1 just above the plasmon, is looked for only where the plasmon lies under 5 eV.", "At 633 nm, by axis, ε is −2.0 + 12i along a, −1.6 + 23i along b and −4.5 + 24i along c. Depending on the polarisation, it reflects 49% along a, 57% along b and 60% along c, a contrast of 12 points by the unrounded values.", "The absorption of a small sphere of it in water has no strong, clear peak between 0.5 and 5 eV, but rises to 86 μm² per μm³ by 5 eV. The sphere's plasmon needs ε₁ near −3.5 and a small ε₂.", "From 1.13 eV to 1.77 eV, ε₁ is negative for one polarisation and positive for another, and that is the widest of several such stretches. But to count as hyperbolic it has to be larger in size than ε₂ in both, and no such range is 0.05 eV wide. Within that stretch it comes nearest at 1.35 eV, where ε is −7.7 + 26i along a, 13 + 43i along b and 9.2 + 36i along c."]}, "run_times": {"this_property": ["r²SCAN single point with independent-particle optics (9 atoms, 288 k-points, 72-point k-mesh for the optics, 157 bands, k·p interpolation between the k-points): 1.9 min on 4 vCPUs (AMD EPYC)."]}}